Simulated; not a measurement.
{"formula": "La2O2(SO4)", "space_group": "C2/c", "property": "sound speeds, the Debye temperature, and rough estimates of the thermal conductivity", "method": {"name": "Christoffel's equation for sound, starting from the crystal as relaxed in r²SCAN+rVV10", "program": "dft", "run_in": "r²SCAN+rVV10", "by_quantity": ["Debye temperature, longitudinal speed of sound, transverse speed of sound: r²SCAN+rVV10, from the elastic constants"], "in_general": "The elastic constants, from strained cells in the ground state's own method, give the speeds and the Debye temperature. Cahill's model gives the conductivity of a glass, and Slack's formula a rough one for the crystal, with no scattering calculated and the anharmonicity guessed from Poisson's ratio. In our test on 51 measured crystals, with r²SCAN's elastic constants, Slack's was typically off by a factor of 2.6, either way. The ground state's own program gives the stresses. Our own scripts fit the elastic constants to them, and apply the published formulas."}, "values": {"longitudinal_sound_speed_of_a_polycrystal_in_km/s": 5.64, "shear_sound_speed_of_a_polycrystal_in_km/s": 2.82, "Debye_mean_of_the_sound_speeds_in_km/s": 3.15, "highest_sound_speed_in_any_direction_in_km/s": 5.92, "lowest_sound_speed_in_any_direction_in_km/s": 2.42, "acoustic_impedance_of_a_polycrystal_in_MRayl": 31.1, "Debye_temperature_from_the_elastic_constants_in_K": 393, "least_lattice_thermal_conductivity_at_300_K_by_Cahill's_model_in_W/(m_K)": 0.97, "lattice_thermal_conductivity_at_300_K_by_Slack's_formula_in_W/(m_K)": 2.4}, "structure": {"cell": {"a": 14.352, "b": 4.27, "c": 8.349, "beta": 107.02}, "sites": [["La", "8f", 0.167, 0.0063, 0.0836], ["S", "4e", 0, 0.4434, 0.25], ["O", "8f", 0.0011, 0.2392, 0.3948], ["O", "8f", 0.0891, 0.3635, 0.793], ["O", "8f", 0.2471, 0.4867, 0.6235]], "relaxed_in": "r²SCAN+rVV10", "starting_structure": "a calculated one from the Materials Project"}, "notes_on_the_results": {"notes": ["Sound, from the elastic constants by the DFT code's r²SCAN+rVV10: in a polycrystal 5.64 km/s lengthwise and 2.82 in shear, from a bulk modulus of 117 GPa, a shear modulus of 43.8 GPa and a density of 5.51 g/cm³. Its acoustic impedance is 31.1 MRayl.", "The three waves' speeds in km/s are 5.52, 2.84 and 2.51 along a; 5.60, 3.48 and 2.45 along b; 5.58, 3.47 and 3.05 along c. Over all directions they range from 2.42 to 5.92.", "Debye temperature: 393 K, from a mean speed of 3.15 km/s, which is over the single crystal's directions and weights the slowest waves most.", "Cahill's model gives 0.97 W/(m K) at 300 K for the conductivity that its lattice would have as a glass, which is roughly the least that it could have.", "Slack's formula gives 2.4 W/(m K) at 300 K, for 18 atoms in the primitive cell and a Grüneisen parameter of 2.00, which is only guessed from Poisson's ratio, 0.33. No scattering of phonons was calculated."]}, "run_times": {"this_calculation": ["r²SCAN+rVV10 relaxation in a fixed cell for the elastic constants, 9 runs (18 atoms, 80 k-points): from 7 s (1 step) to 52 s (6 steps) on 16 vCPUs, summing to 3.6 min."]}}